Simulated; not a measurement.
{"formula": "SrMgSn", "space_group": "P6_3/mmc", "property": "relaxed structure and formation energy", "method": {"name": "r²SCAN", "program": "dft", "known_error": "On alloys and other crystals with few anions or none in our tests, it missed measured formation enthalpies by 0.05 eV per atom and volumes by 1.5% on average. Its competing phases and elements may have used any of our builds. Put on one zero, their energies agreed within 0.13 meV per atom in nine of ten, but about one magnetic run in fifty ended in another state."}, "notes": ["A learned potential took the relaxation's first steps, and DFT finished it. No distortion of lower symmetry was looked for, except any that an order of spins or orbitals brings, so the crystal may be unstable against one.", "The values with spin–orbit coupling rest on a further run, with no atom moved. All the others leave it out.", "The hull is built from a list of measured and predicted phases of these elements, in the same method. Most of those were relaxed by a learned potential and then loosely by DFT, which in a few left the potential's cell as it was.", "The states at the Fermi level are averaged over about 0.1 eV.", "The formation energy is relative to fcc Sr (ferromagnetic in r²SCAN, unlike the real metal; the moments lower that metal by about 8 meV per Sr atom), hcp Mg and grey Sn.", "r²SCAN puts grey tin, the reference for Sn, about 0.1 eV per atom too far below white tin, the metal (against the real difference in Mehl et al., arXiv:2010.07168). So a metal's formation energy can be about 0.1 eV too high for each Sn atom, as our fit to measured intermetallics also finds, with a wide scatter. That changes its energy above the hull only where elemental Sn is a competing phase."], "structure": {"cell": {"a": 4.943, "c": 8.663}, "sites": [["Sr", "2a", 0, 0, 0], ["Mg", "2c", "1/3", "2/3", 0.25], ["Sn", "2d", "1/3", "2/3", 0.75]], "relaxed_in": "r²SCAN", "before_relaxation": {"source": "a calculated one from the Open Quantum Materials Database", "space_group": "P6_3/mmc", "cell": {"a": 4.988, "c": 8.384}, "sites": [["Sr", "2a", 0, 0, 0], ["Mg", "2c", "1/3", "2/3", 0.25], ["Sn", "2d", "1/3", "2/3", 0.75]]}}, "values": {"formation_energy_eV_per_atom": -0.608, "energy_above_hull_meV_per_atom": 59, "cohesive_energy_eV_per_atom": 2.86, "band_gap_eV": 0.0, "states_at_fermi_level_per_eV_per_atom": 0.09, "unenhanced_sommerfeld_coefficient_mJ_per_K2_per_mol_of_atoms": 0.22, "density_g_per_cm3": 4.18, "volume_Å3_per_atom": 30.55, "magnetic_order": "none", "formation_energy_with_spin_orbit_eV_per_atom": -0.61, "band_gap_with_spin_orbit_eV": 0.0, "states_at_fermi_level_with_spin_orbit_per_eV_per_atom": 0.1, "dimensions_of_bonding": 3, "is_polar": false, "nearest_neighbours_Å": {"Mg–Sn": 2.85, "Sr–Mg": 3.58}, "neighbours": {"Sr": "6 Mg at 3.58 Å and 6 Sn at 3.58 Å", "Mg": "3 Sn at 2.85 Å and 6 Sr at 3.58 Å", "Sn": "3 Mg at 2.85 Å and 6 Sr at 3.58 Å"}, "lowest_mixture_of_other_formulas": [{"formula": "Sr3Mg4Sn4", "space_group": "Immm", "share_of_atoms": 0.749, "formation_energy_eV_per_atom": -0.601, "structure_is_from": "Alexandria"}, {"formula": "Sr2Sn", "space_group": "Pnma", "share_of_atoms": 0.183, "formation_energy_eV_per_atom": -0.753, "structure_is_from": "the Materials Project"}, {"formula": "Sr2Mg17", "space_group": "P6_3/mmc", "share_of_atoms": 0.068, "formation_energy_eV_per_atom": -0.053, "structure_is_from": "the Materials Project"}], "energy_above_that_mixture_meV_per_atom": -16}, "measured": ["Measured on SrMgSn (Pnma): volume 29.35 Å³/atom (diffraction)."], "notes_on_the_results": {"notes": ["The crystal lies 59 meV per atom above another structure of this formula, a measured one (COD 1523525) in space group Pnma. That structure has a formation energy of −0.667 eV per atom and 29.6 Å³ per atom, and is listed with 12 atoms in its primitive cell. On its own mesh of k-points, that structure's gap is 0.2 eV in r²SCAN (a full calculation, which looks between those k-points, may find it up to 1 eV narrower, or closed).", "The relaxed crystal is itself among the listed phases, one built by analogy with a form of SrZnSn.", "No moments survive from a start with parallel spins.", "It has no gap, as the valence and conduction bands overlap, by at least 0.50 eV.", "With spin–orbit coupling it has no gap, as the valence and conduction bands overlap by at least 0.55 eV. Without it there is none, as they overlap by at least 0.50 eV. The two overlaps come from different k-points, so a change in them needn't all be the coupling's."]}, "run_times": {"relaxation_and_ground_state": ["The learned potential PET-MAD, first guess at the structure, which DFT may not use (6 atoms): 11 s on 4 vCPUs (Intel Xeon).", "r²SCAN single point, 4 runs (6 atoms): from 4 s (196 k-points, light settings) to 13 s (600 k-points) on 4 vCPUs (Intel Xeon), summing to 32 s.", "r²SCAN relaxation (6 atoms, 320 k-points, 5 steps): 12 s on 4 vCPUs (Intel Xeon).", "r²SCAN single point with band energies, 3 runs (6 atoms, 320 k-points): from 9 s (bands at 10 k-points) to 15 s (bands at 125 k-points) on 4 vCPUs (Intel Xeon), summing to 35 s.", "r²SCAN single point with band energies (6 atoms, 320 k-points, bands at 348 k-points): 9 s on 16 vCPUs (Intel Xeon).", "r²SCAN single point with density of states (6 atoms, 144 k-points, 1,152-point k-mesh for the density of states): 11 s on 4 vCPUs (Intel Xeon).", "r²SCAN+SOC single point with density of states (6 atoms, 144 k-points, 1,152-point k-mesh for the density of states): 12 s on 16 vCPUs (Intel Xeon).", "r²SCAN+SOC single point with band energies (6 atoms, 144 k-points, bands at 9 k-points): 20 s on 4 vCPUs (Intel Xeon).", "Together these used 14 vCPU-minutes."]}}